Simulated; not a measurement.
{"formula": "K3NaSi4", "space_group": "P2_1/c", "property": "dielectric response", "method": {"name": "r²SCAN perturbation theory, at 0 K", "program": "dft", "known_error": "In our tests against measurements, in r²SCAN, electronic permittivities of main-group and closed-shell compounds were typically 4% too high (65 crystals), and static ones under 20 were 4% off (85, mostly measured at room temperature)."}, "notes": ["In our tests on crystals that have gaps under 1.5 eV and no Pb or Bi, the electronic permittivity was up to 40% off.", "The indices and the reflectance, at normal incidence, hold well below the gap and above the vibrations, and the polarisability is by Clausius and Mossotti's relation. A single permittivity is a mean over directions, and the single index and the reflectance follow from the mean electronic permittivity. The principal indices are listed lowest first, and the birefringence is their spread.", "Tensors have x along a and y in the plane of a and b, and a Born tensor is that of the atom at its site's listed position, with a row for each direction of the field. An element's sites are numbered in the structure's order.", "The listed frequencies are harmonic, at Γ and transverse, with each degenerate set given once. Stability away from Γ wasn't calculated.", "The remaining notes are on the crystal's structure and ground state.", "The gap in r²SCAN is typically 20 to 30% too narrow, by our tests."], "caution": "Some of these results are doubtful; see the notes after them.", "structure": {"cell": {"a": 6.713, "b": 13.811, "c": 11.6, "beta": 114.02}, "sites": [["K", "4e", 0.1264, 0.1432, 0.0697], ["K", "4e", 0.2662, 0.5234, 0.2355], ["K", "4e", 0.2851, 0.1131, 0.4749], ["Na", "4e", 0.4327, 0.7162, 0.6284], ["Si", "4e", 0.0756, 0.1929, 0.7681], ["Si", "4e", 0.1529, 0.6289, 0.9366], ["Si", "4e", 0.2199, 0.5847, 0.7549], ["Si", "4e", 0.2895, 0.7499, 0.8384]], "relaxed_in": "r²SCAN", "starting_structure": "a calculated one from the Materials Cloud three-dimensional crystals database, as copied in the data set Massive Atomic Diversity"}, "values": {"static_permittivity": 9.84, "electronic_permittivity": 5.53, "ionic_permittivity": 4.31, "refractive_index": 2.35, "principal_refractive_indices": [2.308, 2.359, 2.387], "birefringence": 0.079, "reflectance_below_the_gap": 0.163, "electronic_polarisability_Å3_per_formula_unit": 35.3, "static_permittivity_tensor": [[11.4, 0, 0.22], [0, 8.94, 0], [0.22, 0, 9.16]], "electronic_permittivity_tensor": [[5.68, 0, -0.04], [0, 5.33, 0], [-0.04, 0, 5.58]], "born_charges_e": [{"site": "K1", "mean": 1.14, "tensor": [[0.96, -0.08, -0.1], [-0.06, 1.18, -0.01], [-0.11, -0.04, 1.28]]}, {"site": "K2", "mean": 1.16, "tensor": [[1.14, 0.1, -0.05], [0.06, 1.45, 0.04], [-0.08, 0.01, 0.89]]}, {"site": "K3", "mean": 1.02, "tensor": [[1.13, -0.09, 0.19], [-0.01, 1.03, 0.06], [0.13, 0.03, 0.9]]}, {"site": "Na", "mean": 1.0, "tensor": [[1.3, 0.09, 0.01], [0.01, 0.44, -0.5], [0.07, -0.49, 1.25]]}, {"site": "Si1", "mean": -1.02, "tensor": [[-1.34, -0.07, -0.27], [-0.22, -0.69, -0.23], [-0.58, -0.11, -1.02]]}, {"site": "Si2", "mean": -1.09, "tensor": [[-1.02, -0.14, 0.19], [-0.09, -0.8, 0.36], [0.29, 0.44, -1.45]]}, {"site": "Si3", "mean": -1.14, "tensor": [[-1.07, 0.45, 0.24], [0.29, -1.25, -0.29], [0.17, -0.36, -1.12]]}, {"site": "Si4", "mean": -1.06, "tensor": [[-1.11, -0.49, -0.21], [-0.35, -1.35, -0.11], [0.12, 0, -0.72]]}], "infrared_active_frequencies_cm-1": [45, 59, 60, 63, 69, 78, 78, 84, 86, 87, 95, 99, 101, 104, 107, 109, 111, 117, 120, 125, 127, 133, 137, 137, 143, 147, 150, 157, 160, 161, 165, 187, 191, 293, 297, 304, 304, 357, 358, 375, 376, 380, 381, 497, 497], "permittivity_that_each_adds": [0.09, 0.19, 0.5, 0.33, 0.0, 0.14, 0.01, 0.25, 0.04, 0.01, 0.23, 0.21, 0.02, 0.0, 0.0, 0.1, 0.0, 0.19, 0.0, 0.0, 0.23, 0.17, 0.0, 0.09, 0.01, 0.04, 0.01, 0.15, 0.23, 0.2, 0.36, 0.38, 0.06, 0.0, 0.01, 0.0, 0.0, 0.01, 0.0, 0.01, 0.0, 0.0, 0.01, 0.0, 0.0], "other_optical_frequencies_cm-1": [41, 44, 50, 60, 65, 70, 71, 76, 76, 78, 80, 80, 87, 95, 99, 102, 108, 113, 116, 116, 120, 122, 128, 130, 133, 137, 137, 137, 140, 142, 154, 158, 164, 168, 187, 193, 293, 297, 304, 305, 357, 358, 374, 377, 381, 382, 497, 497], "highest_polar_longitudinal_frequency_cm-1": 497}, "ground_state": {"method": "r²SCAN", "program": "dft", "energy_above_hull_meV_per_atom": 0, "magnetic_order": "none"}, "notes_on_the_results": {"notes": ["The k-mesh may be coarse for the vibrations. It wasn't refined further, since a small error in their forces would change the static permittivity by under 4%.", "Of the 4.31 that the ions add to the mean permittivity, 0.50 comes from the vibration at 60 cm⁻¹ (kinetic energy 78% K and 14% Si), 0.38 from that at 187 cm⁻¹ (67% Na and 28% Si) and 0.36 from that at 165 cm⁻¹ (46% Na, 30% Si and 24% K). The lowest vibration that adds 0.1 or more is at 59 cm⁻¹ (81% K and 14% Si), and adds 0.19. The polar vibrations' mean frequency, weighted by what each adds and taken over inverse squares, is 92 cm⁻¹. That leaves out those under 59 cm⁻¹, which together add only 0.09.", "The lowest optical vibration's kinetic energy is 55% Si, 29% K and 16% Na, and the highest one's 100% Si.", "The structure's symmetry forbids piezoelectricity."]}, "run_times": {"this_property": ["r²SCAN DFPT Γ-point phonons, permittivity and Born charges with their ground state (32 atoms, 20 k-points, further k-points of its own for the field's response): 3.1 min on 16 vCPUs (Intel Xeon)."]}}